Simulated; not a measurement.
{"series": "Responses to fields and strains: Al0.75Sc0.25N with n Zn on cation sites and n Hf on cation sites, in a cell of 48 formula units, stress-free", "what_changes": "the number n", "about": "These values are gathered from the members' own records, and the series may have further members that aren't given here. A pair of members is compared in the methods that have both. The methods disagree on it if two put it in opposite orders, each by more than any stated margin, and it's otherwise too close to tell if one is within that margin. Signs are counted likewise. A percentage is null where the mean size is within the margin. Agreement between methods doesn't show that they're right.", "quantities": [{"quantity": "the wurtzite phase's static permittivity along c", "methods_and_checks": ["DFT, for one domain at 0 K, from structures that the learned potential PET-MAD proposed. Each functional has its own relaxations. Against measurements, the static permittivity of stress-free cells in r²SCAN+rVV10 had errors of −35 to +15% (9 values) in AlN and its alloys."], "members": [{"member": "n = 0 (Al36Sc12N48)", "r²SCAN+rVV10": 11.97, "r²SCAN": 11.98, "PBEsol": 12.8, "LDA": 12.58, "HSE06": 11.86}, {"member": "n = 1 (Al34Sc12HfZnN48)", "r²SCAN+rVV10": 12.24, "r²SCAN": 12.26, "PBEsol": 13.1, "LDA": 12.87, "HSE06": 12.13}, {"member": "n = 2 (Al32Sc12Hf2Zn2N48)", "r²SCAN+rVV10": 12.7, "r²SCAN": 12.71, "PBEsol": 13.65, "LDA": 13.44, "HSE06": 12.58}, {"member": "n = 4 (Al28Sc12Hf4Zn4N48)", "r²SCAN+rVV10": 13.87, "r²SCAN": 13.85, "PBEsol": 15.02, "LDA": 14.85, "HSE06": 13.77}], "agreement": {"margin": 0.05, "all methods": {"on_each_member's_sign": {"agree": 4, "disagree": 0}, "on_each_pair's_order": {"agree": 6, "disagree": 0}}, "r²SCAN against r²SCAN+rVV10": {"on_each_member's_sign": {"agree": 4, "disagree": 0}, "on_each_pair's_order": {"agree": 6, "disagree": 0}, "mean_difference": 0.005, "mean_absolute_difference_as_percent_of_the_mean_size": 0.1, "mean_absolute_difference_in_changes_between_members_as_percent_of_their_mean_size": 1.9}, "PBEsol against r²SCAN+rVV10": {"on_each_member's_sign": {"agree": 4, "disagree": 0}, "on_each_pair's_order": {"agree": 6, "disagree": 0}, "mean_difference": 0.948, "mean_absolute_difference_as_percent_of_the_mean_size": 7.5, "mean_absolute_difference_in_changes_between_members_as_percent_of_their_mean_size": 17.0}, "LDA against r²SCAN+rVV10": {"on_each_member's_sign": {"agree": 4, "disagree": 0}, "on_each_pair's_order": {"agree": 6, "disagree": 0}, "mean_difference": 0.74, "mean_absolute_difference_as_percent_of_the_mean_size": 5.8, "mean_absolute_difference_in_changes_between_members_as_percent_of_their_mean_size": 19.8}, "HSE06 against r²SCAN+rVV10": {"on_each_member's_sign": {"agree": 4, "disagree": 0}, "on_each_pair's_order": {"agree": 6, "disagree": 0}, "mean_difference": -0.11, "mean_absolute_difference_as_percent_of_the_mean_size": 0.9, "mean_absolute_difference_in_changes_between_members_as_percent_of_their_mean_size": 1.0}}}, {"quantity": "the wurtzite phase's e33, in C/m²", "methods_and_checks": ["DFT, for one domain at 0 K, from structures that the learned potential PET-MAD proposed. Each functional has its own relaxations. Against measurements, the constants e of stress-free cells in r²SCAN+rVV10 had errors of −13 to +24% (14 values) in AlN and its alloys."], "members": [{"member": "n = 0 (Al36Sc12N48)", "r²SCAN+rVV10": 2.25, "r²SCAN": 2.17, "PBEsol": 2.36, "LDA": 2.49, "HSE06": 2.27}, {"member": "n = 1 (Al34Sc12HfZnN48)", "r²SCAN+rVV10": 2.23, "r²SCAN": 2.15, "PBEsol": 2.35, "LDA": 2.48, "HSE06": 2.25}, {"member": "n = 2 (Al32Sc12Hf2Zn2N48)", "r²SCAN+rVV10": 2.34, "r²SCAN": 2.25, "PBEsol": 2.49, "LDA": 2.63, "HSE06": 2.35}, {"member": "n = 4 (Al28Sc12Hf4Zn4N48)", "r²SCAN+rVV10": 2.57, "r²SCAN": 2.46, "PBEsol": 2.77, "LDA": 2.94, "HSE06": 2.59}], "agreement": {"margin": 0.015, "all methods": {"on_each_member's_sign": {"agree": 4, "disagree": 0}, "on_each_pair's_order": {"agree": 5, "disagree": 0, "too_close_to_tell": 1}}, "r²SCAN against r²SCAN+rVV10": {"on_each_member's_sign": {"agree": 4, "disagree": 0}, "on_each_pair's_order": {"agree": 6, "disagree": 0}, "mean_difference": -0.09, "mean_absolute_difference_as_percent_of_the_mean_size": 3.8, "mean_absolute_difference_in_changes_between_members_as_percent_of_their_mean_size": 9.0}, "PBEsol against r²SCAN+rVV10": {"on_each_member's_sign": {"agree": 4, "disagree": 0}, "on_each_pair's_order": {"agree": 5, "disagree": 0, "too_close_to_tell": 1}, "mean_difference": 0.145, "mean_absolute_difference_as_percent_of_the_mean_size": 6.2, "mean_absolute_difference_in_changes_between_members_as_percent_of_their_mean_size": 27.0}, "LDA against r²SCAN+rVV10": {"on_each_member's_sign": {"agree": 4, "disagree": 0}, "on_each_pair's_order": {"agree": 5, "disagree": 0, "too_close_to_tell": 1}, "mean_difference": 0.288, "mean_absolute_difference_as_percent_of_the_mean_size": 12.2, "mean_absolute_difference_in_changes_between_members_as_percent_of_their_mean_size": 38.7}, "HSE06 against r²SCAN+rVV10": {"on_each_member's_sign": {"agree": 4, "disagree": 0}, "on_each_pair's_order": {"agree": 6, "disagree": 0}, "mean_difference": 0.0175, "mean_absolute_difference_as_percent_of_the_mean_size": 0.7, "mean_absolute_difference_in_changes_between_members_as_percent_of_their_mean_size": 2.7}}}, {"quantity": "the wurtzite phase's d33 with its plane clamped, in pm/V", "methods_and_checks": ["DFT, for one domain at 0 K, from structures that the learned potential PET-MAD proposed. Each functional has its own relaxations. Against measurements, the constants d of stress-free cells in r²SCAN+rVV10 had errors of −22 to +28% (9 values) in AlN and its alloys."], "members": [{"member": "n = 0 (Al36Sc12N48)", "r²SCAN+rVV10": 9.06, "r²SCAN": 8.66, "PBEsol": 10.55, "LDA": 10.84, "HSE06": 9.2}, {"member": "n = 1 (Al34Sc12HfZnN48)", "r²SCAN+rVV10": 9.07, "r²SCAN": 8.68, "PBEsol": 10.62, "LDA": 10.9, "HSE06": 9.23}, {"member": "n = 2 (Al32Sc12Hf2Zn2N48)", "r²SCAN+rVV10": 10.1, "r²SCAN": 9.62, "PBEsol": 12.03, "LDA": 12.47, "HSE06": 10.27}, {"member": "n = 4 (Al28Sc12Hf4Zn4N48)", "r²SCAN+rVV10": 12.41, "r²SCAN": 11.71, "PBEsol": 15.17, "LDA": 15.8, "HSE06": 12.7}], "agreement": {"margin": 0.05, "all methods": {"on_each_member's_sign": {"agree": 4, "disagree": 0}, "on_each_pair's_order": {"agree": 5, "disagree": 0, "too_close_to_tell": 1}}, "r²SCAN against r²SCAN+rVV10": {"on_each_member's_sign": {"agree": 4, "disagree": 0}, "on_each_pair's_order": {"agree": 5, "disagree": 0, "too_close_to_tell": 1}, "mean_difference": -0.493, "mean_absolute_difference_as_percent_of_the_mean_size": 4.8, "mean_absolute_difference_in_changes_between_members_as_percent_of_their_mean_size": 9.1}, "PBEsol against r²SCAN+rVV10": {"on_each_member's_sign": {"agree": 4, "disagree": 0}, "on_each_pair's_order": {"agree": 5, "disagree": 0, "too_close_to_tell": 1}, "mean_difference": 1.93, "mean_absolute_difference_as_percent_of_the_mean_size": 19.0, "mean_absolute_difference_in_changes_between_members_as_percent_of_their_mean_size": 37.8}, "LDA against r²SCAN+rVV10": {"on_each_member's_sign": {"agree": 4, "disagree": 0}, "on_each_pair's_order": {"agree": 5, "disagree": 0, "too_close_to_tell": 1}, "mean_difference": 2.34, "mean_absolute_difference_as_percent_of_the_mean_size": 23.1, "mean_absolute_difference_in_changes_between_members_as_percent_of_their_mean_size": 48.5}, "HSE06 against r²SCAN+rVV10": {"on_each_member's_sign": {"agree": 4, "disagree": 0}, "on_each_pair's_order": {"agree": 5, "disagree": 0, "too_close_to_tell": 1}, "mean_difference": 0.19, "mean_absolute_difference_as_percent_of_the_mean_size": 1.9, "mean_absolute_difference_in_changes_between_members_as_percent_of_their_mean_size": 4.2}}}, {"quantity": "the wurtzite phase's thickness coupling kt², in %", "methods_and_checks": ["DFT, for one domain at 0 K, from structures that the learned potential PET-MAD proposed. Each functional has its own relaxations. Against measurements, the coupling of stress-free cells in r²SCAN+rVV10 had errors of −4 to +94% (7 values) in AlN and its alloys."], "members": [{"member": "n = 0 (Al36Sc12N48)", "r²SCAN+rVV10": 16.1, "r²SCAN": 15.0, "PBEsol": 18.0, "LDA": 19.5, "HSE06": 16.6}, {"member": "n = 1 (Al34Sc12HfZnN48)", "r²SCAN+rVV10": 15.7, "r²SCAN": 14.7, "PBEsol": 17.7, "LDA": 19.1, "HSE06": 16.2}, {"member": "n = 2 (Al32Sc12Hf2Zn2N48)", "r²SCAN+rVV10": 17.4, "r²SCAN": 16.1, "PBEsol": 19.8, "LDA": 21.6, "HSE06": 17.8}, {"member": "n = 4 (Al28Sc12Hf4Zn4N48)", "r²SCAN+rVV10": 20.6, "r²SCAN": 19.0, "PBEsol": 24.0, "LDA": 26.1, "HSE06": 21.3}], "agreement": {"margin": 0.15, "all methods": {"on_each_member's_sign": {"agree": 4, "disagree": 0}, "on_each_pair's_order": {"agree": 6, "disagree": 0}}, "r²SCAN against r²SCAN+rVV10": {"on_each_member's_sign": {"agree": 4, "disagree": 0}, "on_each_pair's_order": {"agree": 6, "disagree": 0}, "mean_difference": -1.25, "mean_absolute_difference_as_percent_of_the_mean_size": 7.2, "mean_absolute_difference_in_changes_between_members_as_percent_of_their_mean_size": 12.5}, "PBEsol against r²SCAN+rVV10": {"on_each_member's_sign": {"agree": 4, "disagree": 0}, "on_each_pair's_order": {"agree": 6, "disagree": 0}, "mean_difference": 2.42, "mean_absolute_difference_as_percent_of_the_mean_size": 13.9, "mean_absolute_difference_in_changes_between_members_as_percent_of_their_mean_size": 30.6}, "LDA against r²SCAN+rVV10": {"on_each_member's_sign": {"agree": 4, "disagree": 0}, "on_each_pair's_order": {"agree": 6, "disagree": 0}, "mean_difference": 4.13, "mean_absolute_difference_as_percent_of_the_mean_size": 23.6, "mean_absolute_difference_in_changes_between_members_as_percent_of_their_mean_size": 44.4}, "HSE06 against r²SCAN+rVV10": {"on_each_member's_sign": {"agree": 4, "disagree": 0}, "on_each_pair's_order": {"agree": 6, "disagree": 0}, "mean_difference": 0.525, "mean_absolute_difference_as_percent_of_the_mean_size": 3.0, "mean_absolute_difference_in_changes_between_members_as_percent_of_their_mean_size": 5.6}}}, {"quantity": "the wurtzite phase's C33, in GPa", "methods_and_checks": ["DFT, for one domain at 0 K, from structures that the learned potential PET-MAD proposed. Each functional has its own relaxations. Against measurements, the stiffness of stress-free cells in r²SCAN+rVV10 had errors of −16 to +14% (19 values) in AlN and its alloys."], "members": [{"member": "n = 0 (Al36Sc12N48)", "r²SCAN+rVV10": 248.0, "r²SCAN": 251.0, "PBEsol": 224.0, "LDA": 230.0, "HSE06": 246.0}, {"member": "n = 1 (Al34Sc12HfZnN48)", "r²SCAN+rVV10": 246.0, "r²SCAN": 248.0, "PBEsol": 221.0, "LDA": 227.0, "HSE06": 243.0}, {"member": "n = 2 (Al32Sc12Hf2Zn2N48)", "r²SCAN+rVV10": 232.0, "r²SCAN": 234.0, "PBEsol": 207.0, "LDA": 211.0, "HSE06": 229.0}, {"member": "n = 4 (Al28Sc12Hf4Zn4N48)", "r²SCAN+rVV10": 207.0, "r²SCAN": 210.0, "PBEsol": 183.0, "LDA": 186.0, "HSE06": 204.0}], "agreement": {"margin": 1.5, "all methods": {"on_each_member's_sign": {"agree": 4, "disagree": 0}, "on_each_pair's_order": {"agree": 6, "disagree": 0}}, "r²SCAN against r²SCAN+rVV10": {"on_each_member's_sign": {"agree": 4, "disagree": 0}, "on_each_pair's_order": {"agree": 6, "disagree": 0}, "mean_difference": 2.5, "mean_absolute_difference_as_percent_of_the_mean_size": 1.1, "mean_absolute_difference_in_changes_between_members_as_percent_of_their_mean_size": 2.9}, "PBEsol against r²SCAN+rVV10": {"on_each_member's_sign": {"agree": 4, "disagree": 0}, "on_each_pair's_order": {"agree": 6, "disagree": 0}, "mean_difference": -24.5, "mean_absolute_difference_as_percent_of_the_mean_size": 10.5, "mean_absolute_difference_in_changes_between_members_as_percent_of_their_mean_size": 2.9}, "LDA against r²SCAN+rVV10": {"on_each_member's_sign": {"agree": 4, "disagree": 0}, "on_each_pair's_order": {"agree": 6, "disagree": 0}, "mean_difference": -19.8, "mean_absolute_difference_as_percent_of_the_mean_size": 8.5, "mean_absolute_difference_in_changes_between_members_as_percent_of_their_mean_size": 8.0}, "HSE06 against r²SCAN+rVV10": {"on_each_member's_sign": {"agree": 4, "disagree": 0}, "on_each_pair's_order": {"agree": 6, "disagree": 0}, "mean_difference": -2.75, "mean_absolute_difference_as_percent_of_the_mean_size": 1.2, "mean_absolute_difference_in_changes_between_members_as_percent_of_their_mean_size": 2.2}}}]}